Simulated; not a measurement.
{"what": "The least recoil energy that knocks O off a surface, as in sputtering and in the ion step of plasma atomic layer etching", "surface": "α-cristobalite SiO₂(101) with 4.9 F per nm²", "kick": "It's given to the O atom, along the outward normal.", "series": "Other records change the material, its ending, the modifier, its coverage, the kicked atoms or the angle.", "method": "Born–Oppenheimer molecular dynamics in plane-wave PAW DFT, with r²SCAN in VASP, a cutoff of 400 eV and no dipole correction. It has Γ alone, Gaussian smearing of 0.08 eV, whose free energy it follows, and the PAW files F, H, O and Si.", "search": "The kicked atoms are given one common velocity, and the rest start still, at 0 K. Velocity Verlet moves them on VASP's forces, with no thermostat and a time step that keeps each move under about 0.1 Å. As bonds stretch, the electrons are solved again from spin-polarised starts, and a lower state is taken. A trial near the threshold then goes back to about where that state became the lower. The energy that it still gains is added to the outward motion of the kicked atoms and their ligands. A trial ends once the leading atom has turned back, or has come clear, with whatever it carries, by 2.5 Å more than the covalent radii's sum and at least 4 Å, or by 0.8 Å less once it's over the whole slab and pulled by under 0.2 eV/Å. One that does neither in 1.6 ps or 700 steps, or that nears the slab's next image, counts as not leaving. One that is clear counts as leaving if it has energy to spare. That is its kinetic energy along the normal, less the binding that remains and the numerical drift of the total energy, of which a hot molecule, or one with atoms that weren't kicked, is charged only its rise's share. The binding comes from the slab and the fragment calculated apart, each neutral and as it stands. Kicks are tried until one that takes it off and one that doesn't lie within 6%. That assumes that a stronger kick never does less, which can fail where the atom runs into others or can take them with it. Where that seemed likely, a weaker kick was tried too.", "limits": "This is one site and one direction, and counts only the first flight. What leaves is taken to be neutral, and the electrons stay in their lowest state that was found. Their total spin is free to change, which a real flight may be too quick for, and would then cost more. There are no vibrations, which would spread the threshold, and no spin–orbit coupling, which would lower it for a heavy open-shell atom. It isn't the ion energy at which sputtering begins, since an ion passes on only part of its energy, and that has to be turned outwards.", "check_against_measurements": "Three thresholds in r²SCAN were checked against electron-beam damage. A threshold's largest part is the energy to free an atom, which was checked by 24 elements' cohesive energies, without zero-point or spin–orbit terms. In r²SCAN those are a mean of 0.36 eV (6%) off, and the differences between elements 0.51 eV (25%), of which 94% have the right sign. The three thresholds meet the marks that were set beforehand, and those differences miss theirs, of 20%. Neither check has a surface of this sort, so it's unchecked.", "slab": "F₈H₈O₅₆Si₃₂, over 163 Å². The slab was cut from the bulk crystal, with two sheets of tetrahedra. Its lowest layers are held at the bulk's places, and their cut bonds are capped with H. Its top was annealed with the learned potential PET-MAD-S 1.6, and r²SCAN+rVV10 then chose among several forms. Its lattice is r²SCAN+rVV10's, from our DFT code. Its free atoms were relaxed in r²SCAN in VASP, to a largest force of 0.04 eV/Å.", "threshold_in_r²SCAN": {"eV": 11.6, "between_eV": [11.3, 11.92], "found": "as the middle of those two kicks, to within 2.7%", "the_O_leaves_just_above_it_as": "O", "ratio_to_the_frozen_removal_energy": 1.22}, "the_kicked_atoms": {"about": "In r²SCAN, before the kick. Bonds are judged by distance, up to 1.25 times the covalent radii's sum, but none is counted between a compound's cations, and only one for an H on a non-metal. Bader's charges scatter by about 0.1 e between like atoms.", "kicked_mass_Da": 16.0, "depth_of_the_O_under_the_highest_atom_Å": 1.42, "bonds_to_the_rest_Å": {"O–Si": [1.61, 1.61]}, "Bader_charges_e": {"the_kicked_O": -1.61, "mean_of_the_atoms_that_hold_it": {"Si": 3.24}}, "the_slab's_gap_on_these_k_points_eV": 7.09}, "frozen_removal_energy": {"about": "The energy to take the kicked atoms far away with every atom frozen, theirs and the slab's, as single points on the r²SCAN structure. The slab and the free atoms are each neutral, and each the lowest that a few starting spins led to. The other methods start from r²SCAN's electronic states, and only rVV10 has long-range dispersion. Nothing relaxes, so it's more than a desorption energy.", "eV": {"r²SCAN": 9.5, "r²SCAN+rVV10": 9.56, "PBEsol": 9.66, "RPBE": 8.74, "HSE06": 9.27}, "the_methods": "agree that it costs energy", "spread_eV": 0.92, "spread_%_of_r²SCAN's": 9.7, "moments_in_r²SCAN_μB": {"free O": 2, "the slab that is left": 0.0}}, "trials_in_r²SCAN": [{"kick_eV": 11.3, "outcome": "the O turned back", "after_fs": 60, "steps_calculated": 36, "highest_rise_Å": 2.27, "gained_by_changes_of_spin_state_eV": 0.05, "drift_of_the_total_energy_%_of_the_kick": 0.5}, {"kick_eV": 11.92, "outcome": "O leaves", "after_fs": 140, "steps_calculated": 66, "highest_rise_Å": 4.2, "kinetic_energy_along_the_normal_eV": 0.17, "binding_that_remains_eV": 0.01, "spare_eV": 0.07, "gained_by_changes_of_spin_state_eV": 0.03, "drift_of_the_total_energy_%_of_the_kick": 0.7}, {"kick_eV": 13.6, "outcome": "O leaves", "after_fs": 47, "steps_calculated": 39, "highest_rise_Å": 3.47, "kinetic_energy_along_the_normal_eV": 2.6, "binding_that_remains_eV": 0.07, "spare_eV": 2.47, "gained_by_changes_of_spin_state_eV": 0.42, "drift_of_the_total_energy_%_of_the_kick": 0.4}], "the_slowest_flight_that_left": {"about": "In r²SCAN, after the kick of 11.92 eV. The rise, the kinetic energy and the pull are along the normal, for the centre of mass of the kicked atoms with any ligands that hung on them, less any that have broken away. Their moment is that within the PAW spheres, which hold only part of it.", "columns": ["fs", "rise_Å", "kinetic_energy_eV", "the_cell's_potential_energy_eV", "pull_back_eV_per_Å", "moment_μB"], "rows": [[4.61, 0.54, 9.98, 1.92, 6.33, 0.0], [10.01, 1.07, 5.98, 5.6, 8.06, 0.0], [17.61, 1.58, 2.52, 8.39, 4.59, 0.39], [26.79, 2.02, 1.48, 9.32, 1.81, 1.27], [41.49, 2.54, 0.7, 10.19, 1.15, 1.41], [62.49, 3.02, 0.28, 10.59, 0.52, 1.49], [92.49, 3.51, 0.19, 9.55, 0.08, 1.57], [128.42, 4.03, 0.17, 9.64, 0.0, 1.57]], "hardest_pull_eV_per_Å": 8.08, "at_a_rise_of_Å": 0.98, "as_O_comes_clear": {"angle_from_the_normal_deg": 37, "kinetic_energy_of_its_sideways_motion_eV": 0.09, "kinetic_energy_of_the_slab_eV": 1.77, "largest_move_of_an_atom_of_the_slab_Å": 1.15}}, "least_energy_of_a_particle_that_could_give_the_kick": {"about": "By the kinematics of one elastic head-on collision, from the r²SCAN threshold. They hold only for one direct hit from behind the atom, as by an electron that has crossed a thin foil, and aren't thresholds for a plasma's ions.", "an_ion_eV": {"He": 18.1, "Ne": 11.8, "Ar": 14.2, "Kr": 21.6, "Xe": 30.0}, "an_electron_keV": 78.6}, "tests_of_the_method": {"The frozen removal energy in r²SCAN on a shifted 2×2 mesh": {"eV": 9.51, "difference_eV": 0.0, "difference_%": 0.0}}, "structure": {"about": "In Å, with atoms counted from 0.", "cell": [[12.857, 0.0, 0.0], [-2.052, 12.692, 0.0], [0.0, 0.0, 22.2]], "symbols": ["O", "O", "O", "O", "Si", "Si", "Si", "Si", "O", "O", "O", "O", "Si", "Si", "Si", "Si", "O", "O", "O", "O", "O", "O", "O", "O", "Si", "Si", "Si", "Si", "O", "O", "O", "O", "Si", "Si", "Si", "Si", "O", "O", "O", "O", "O", "O", "O", "O", "O", "O", "O", "O", "O", "O", "O", "O", "Si", "Si", "Si", "Si", "O", "O", "O", "O", "Si", "Si", "Si", "Si", "O", "O", "O", "O", "O", "O", "O", "O", "Si", "Si", "Si", "Si", "O", "O", "O", "O", "Si", "Si", "Si", "Si", "O", "O", "O", "O", "H", "H", "H", "H", "H", "H", "H", "H", "F", "F", "F", "F", "F", "F", "F", "F"], "positions": [[7.535, 10.621, 3.332], [5.86, 1.102, 3.332], [11.262, 7.448, 3.332], [2.133, 4.275, 3.332], [8.264, 12.061, 3.355], [6.589, 2.542, 3.355], [-0.866, 8.888, 3.355], [2.862, 5.715, 3.355], [9.266, 0.518, 3.774], [5.539, 3.691, 3.774], [10.942, 10.037, 3.774], [1.812, 6.864, 3.774], [3.929, 9.813, 3.843], [2.254, 0.294, 3.843], [7.656, 6.64, 3.843], [11.383, 3.467, 3.843], [5.402, 9.162, 3.898], [1.675, 12.335, 3.898], [9.129, 5.989, 3.898], [0.0, 2.816, 3.898], [4.058, 11.358, 4.29], [2.383, 1.84, 4.29], [7.785, 8.186, 4.29], [11.512, 5.013, 4.29], [6.907, 9.536, 4.345], [5.232, 0.017, 4.345], [10.634, 6.363, 4.345], [1.505, 3.19, 4.345], [9.48, 12.096, 4.414], [7.806, 2.577, 4.414], [0.351, 8.923, 4.414], [4.078, 5.75, 4.414], [9.104, 1.719, 4.848], [5.376, 4.892, 4.848], [10.778, 11.238, 4.848], [1.649, 8.065, 4.848], [2.952, 9.021, 4.866], [-0.775, 12.194, 4.866], [6.68, 5.848, 4.866], [10.407, 2.675, 4.866], [6.927, 10.151, 5.842], [5.252, 0.632, 5.842], [10.654, 6.978, 5.842], [1.525, 3.805, 5.842], [8.911, 1.137, 6.343], [5.183, 4.31, 6.343], [10.585, 10.656, 6.343], [1.456, 7.483, 6.343], [5.642, 8.456, 7.355], [1.915, 11.628, 7.355], [9.368, 5.283, 7.354], [0.239, 2.109, 7.354], [6.388, 9.889, 7.339], [4.713, 0.369, 7.339], [10.115, 6.715, 7.339], [0.985, 3.542, 7.339], [5.351, 11.046, 7.769], [3.676, 1.527, 7.768], [9.078, 7.873, 7.769], [-0.052, 4.7, 7.768], [9.51, 1.283, 7.84], [5.782, 4.456, 7.84], [-1.671, 10.801, 7.839], [2.055, 7.628, 7.839], [10.981, 0.626, 7.92], [7.252, 3.798, 7.92], [-0.201, 10.144, 7.919], [3.526, 6.971, 7.919], [2.195, 9.178, 8.269], [-1.532, 12.352, 8.267], [5.922, 6.006, 8.268], [9.649, 2.833, 8.267], [5.033, 7.341, 8.342], [1.306, 10.514, 8.342], [8.76, 4.168, 8.341], [12.488, 0.995, 8.341], [7.604, 9.926, 8.399], [5.929, 0.407, 8.399], [11.33, 6.752, 8.399], [2.201, 3.579, 8.399], [5.178, 12.255, 8.824], [3.503, 2.736, 8.824], [8.905, 9.082, 8.824], [-0.224, 5.908, 8.823], [8.53, 0.507, 8.854], [4.802, 3.68, 8.854], [10.206, 10.026, 8.853], [1.076, 6.852, 8.853], [8.755, 12.333, 2.0], [7.08, 2.814, 2.0], [-0.375, 9.16, 2.0], [3.353, 5.987, 2.0], [3.405, 9.703, 2.474], [1.73, 0.184, 2.474], [7.132, 6.53, 2.474], [10.859, 3.357, 2.474], [5.067, 7.907, 9.816], [1.34, 11.08, 9.816], [8.796, 4.734, 9.816], [12.526, 1.561, 9.815], [4.957, 11.688, 10.276], [3.282, 2.167, 10.275], [8.684, 8.515, 10.275], [-0.445, 5.34, 10.275]], "held_atoms": [0, 1, 2, 3, 4, 5, 6, 7, 8, 9, 10, 11, 12, 13, 14, 15, 16, 17, 18, 19, 20, 21, 22, 23, 24, 25, 26, 27, 28, 29, 30, 31, 88, 89, 90, 91, 92, 93, 94, 95], "kicked_atoms": [84], "direction_of_the_kick": [0, 0, 1], "moves_of_over_0.2_Å_by_the_end_of_the_trial_at_11.92_eV": {"O 40": [0.24, -0.17, 0.02], "O 48": [-0.02, 0.22, 0.29], "O 49": [0.41, 0.1, 0.4], "O 50": [0.25, -0.3, 0.17], "O 51": [-0.41, -0.03, 0.06], "Si 53": [0.19, 0.14, 0.0], "Si 54": [0.1, -0.21, 0.08], "Si 55": [-0.17, -0.16, 0.03], "O 56": [0.18, 0.16, -0.21], "O 58": [-0.02, -0.35, 0.16], "Si 60": [-0.22, 0.0, 0.1], "Si 61": [-0.14, 0.23, -0.03], "O 64": [-0.29, -0.05, 0.46], "O 65": [-0.14, 0.27, 0.08], "O 66": [0.18, 0.53, -0.18], "O 68": [-0.16, -0.01, 0.16], "O 69": [-0.34, -0.08, 0.13], "O 70": [0.0, 0.21, -0.13], "O 71": [-0.45, -0.12, 0.49], "Si 74": [-0.15, 0.04, 0.2], "Si 75": [-0.23, -0.04, 0.17], "O 76": [0.26, -0.02, -0.03], "O 77": [0.37, 0.4, -0.35], "O 79": [-0.21, -0.32, 0.06], "Si 80": [0.39, 0.35, -0.4], "Si 82": [0.2, -0.17, -0.07], "O 84": [-1.07, 0.0, 4.2], "O 85": [-0.28, 0.37, -0.11], "O 86": [0.33, -0.38, -0.21], "F 96": [-0.13, -0.22, 0.2], "F 97": [-0.08, -0.1, 0.18], "F 98": [-0.21, 0.18, 0.14], "F 100": [0.88, 0.67, -0.32], "F 101": [0.27, 0.12, -0.03], "F 102": [0.32, -0.04, -0.02]}}, "run_times": ["r²SCAN relaxation in VASP (104 atoms): 497 s on 32 vCPUs (AMD EPYC).", "single point in VASP (r²SCAN), 6 runs (103 to 104 atoms): 70 to 381 s each on 32 vCPUs (AMD EPYC, Intel Xeon).", "single points of a free atom or molecule in VASP, in several spin states (r²SCAN) (1 atoms): 37 s on 16 vCPUs (AMD EPYC).", "a leg of a r²SCAN trajectory in VASP, 5 runs (104 atoms): 2,848 to 4,779 s each on 32 vCPUs (AMD EPYC, Intel Xeon).", "single points in VASP (r²SCAN, r²SCAN+rVV10, PBEsol, RPBE), 2 runs (103 to 104 atoms): 120 to 131 s each on 32 vCPUs (AMD EPYC).", "single points of a free atom or molecule in VASP, in several spin states (r²SCAN, r²SCAN+rVV10, PBEsol, RPBE) (1 atoms): 45 s on 16 vCPUs (AMD EPYC).", "r²SCAN single point in VASP, with Bader's charges by critic2 (104 atoms): 110 s on 32 vCPUs (AMD EPYC).", "single points in VASP (r²SCAN, HSE06), 2 runs (103 to 104 atoms): 410 to 435 s each on 32 vCPUs (AMD EPYC).", "single points of a free atom or molecule in VASP, in several spin states (r²SCAN, HSE06) (1 atoms): 55 s on 16 vCPUs (AMD EPYC)."]}